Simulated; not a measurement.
{"material": "A free film of α (corundum, R-3c) Ga2O3 with (11-20) faces, 6 layers of cations thick, at its crystal's own lattice, with 2 × (H2O taken up) on each face of the cell", "series": ["A free film of a compound in the phase α (corundum, R-3c) with (11-20) faces, 6 layers of cations thick, at its crystal's own lattice, with 2 × (H2O taken up) on each face of the cell. What changes is the compound.", "A free film of α (corundum, R-3c) Ga2O3 with (11-20) faces, 6 layers of cations thick, at its crystal's own lattice, with both faces ended alike. What changes is the ending.", "A free film of α (corundum, R-3c) Ga2O3 with (11-20) faces, 6 layers of cations thick, at its crystal's own lattice, with n × (H2O taken up) on each face of the cell. What changes is the number n."], "method": "Plane-wave PAW DFT in VASP 6.6.1, with static nuclei and a 600 eV cutoff, on a neutral periodic film of Ga24O40H8 with 14 Å of vacuum and a dipole correction. It was cut from the crystal's r²SCAN+rVV10 structure (indexed on a cell of 4.991, 4.991 and 13.437 Å at 90.0°, 90.0° and 120.0°), with a face of 5.326 × 7.299 Å at 84.9°. Energies are on a 2×2 k-mesh that is shifted off Γ. Levels are on a 4×2 one with Γ, which can miss a band's edge, and so are HSE06's energies, as differences from r²SCAN+rVV10's. One-shot HSE06 is HSE06's energy and levels on r²SCAN+rVV10's orbitals, without self-consistency. There is no vibrational energy, substrate or electrode. The learned potential PET-MAD, with an electrostatic term of ours, relaxed 543 arrangements of a face on 1 cut of the crystal, with the inside held, and then 48 whole films. With its steps, r²SCAN+rVV10 relaxed 3 structures, and this is the lowest that keeps the phase. The others ended +0.09 and +0.10 eV from it. No larger cell was searched, and no other phase unless the film fell into it. Every atom was free, with no symmetry. The other functionals' values are single points on that structure and on its crystal's. By our own marks, a film keeps its phase if at most a twentieth of its middle layers' bonds break, as few are new, and as vectors they lie within 0.35 Å of the crystal's on average. A bond that moves by over 1.2 Å counts as broken.", "known_errors": ["r²SCAN+rVV10's adsorption energies of water, with no vibrations, against 10 heats measured on oxides' powders: 39% off on average (our mark is 25%), and 10 are too large in size; the changes between them are 59% off (mark 50%), and 26 of 33 go the right way. This missed our marks.", "r²SCAN+rVV10's adsorption energies of water and ammonia, with no vibrations, against 6 from thermal desorption off single faces of TiO2 and MgO: 24% off on average (our mark is 25%), and 5 are too large in size; the changes between them are 40% off (mark 50%), and 6 of 6 go the right way. This met our marks.", "r²SCAN+rVV10's surface energies with water, against 7 measured on powders: 62% off on average (our mark is 25%), and 0 are too large in size; the changes between them are 92% off (mark 50%), and 13 of 17 go the right way. This missed our marks.", "The crystals' ionisation energies in HSE06, one-shot or self-consistent, against 9 from photoemission on oxides and GaN: 7% off on average (our mark is 10%), and 3 are too large in size; the changes between them are 71% off (mark 50%), and 24 of 27 go the right way. This missed our marks.", "A search with twice the effort, from another seed, found a lower form, by over 0.02 J/m², in 3 of 34 films with an ending or moved ions that keep their phase. The largest gain was 0.09 J/m², or 8% of their mean surface energy.", "The records give the forms so found, but a film with no such start may have missed as much.", "With hydrogen on the faces, the levels depend on which of several nearly tied arrangements is lowest. In 33 of our first 94 watered films with several forms, those within 0.1 eV of each other differed by over 0.5 eV in the vacuum's step, and by up to 1.9 eV, or 30% of an ionisation energy.", "In PBEsol, Quantum ESPRESSO's energies for each area differ from VASP's by 1.1% on average, in 82 of our bare films.", "On average over the 11 of our bare Ga2O3 films that had both, one-shot HSE06 differs from self-consistent HSE06 by 0.3% in the energy for each area, +0.09 eV (+1.2%) in the ionisation energy and +0.02 eV (+0.5%) in the gap."], "thickness_at_the_crystal's_density_nm": 1.5, "r²SCAN+rVV10_phase": "Of the 72 bonds that its middle has as cut, it has broken 0, and it has made 0 new. As vectors they lie 0.03 Å from the crystal's. The coordination there is 5.7. So it keeps its phase.", "energies": {"about": "The film's energy over that of its crystal and the gases, for the area of its two faces, so it's their mean. The cell takes up 4 H2O, as free molecules at 0 K.", "surface_energy_J_per_m2": {"r²SCAN+rVV10": 0.409, "r²SCAN": 0.281, "PBEsol": 0.21, "LDA": 0.096, "one-shot HSE06": 0.279, "spread_as_percent_of_the_main_value": 77}, "the_compound's_usual_phase": "β (C2/m)", "the_film's_energy_over_that_phase's_crystal_and_the_gases_meV_per_cation": {"r²SCAN+rVV10": 81.0, "r²SCAN": 85.2, "PBEsol": 66.9, "LDA": 13.3, "one-shot HSE06": 128.6}, "its_own_crystal's_part_of_that_meV_per_cation": {"r²SCAN+rVV10": -1.3, "r²SCAN": 28.6, "PBEsol": 24.7, "LDA": -6.1, "one-shot HSE06": 72.4}, "coverage": "5.17 × (H2O taken up) per nm²", "energy_of_the_change_from_the_bare_film_eV": {"for": "each (H2O taken up)", "r²SCAN+rVV10": -1.808, "r²SCAN": -1.625, "PBEsol": -1.507, "LDA": -2.011, "one-shot HSE06": -1.381, "methods_agree_on_the_sign": "yes"}}, "r²SCAN+rVV10_stress": {"about": "The film's stress beyond its crystal's, as the mean of its two faces. It's positive where a face would shrink, and x is along the cell's first axis.", "surface_stress_N_per_m": {"xx": -1.55, "yy": 0.55, "xy": -0.38}}, "levels_eV": {"the_top's_vacuum_over_the_bottom's": {"r²SCAN+rVV10": 0.0, "r²SCAN": 0.0, "PBEsol": 0.0, "LDA": 0.0}, "about_the_edges": "Against the vacuum beside each face. The film's own edges are its last filled and first empty levels, wherever in the film they lie. The crystal's edges are those of the bulk, placed by the mean potential at the middle layers' cations, so they leave out surface states and confinement.", "the_film's_own_edges": {"r²SCAN+rVV10": {"top": {"ionisation_energy": 6.56, "electron_affinity": 2.99}, "bottom": {"ionisation_energy": 6.56, "electron_affinity": 2.99}, "gap": 3.57}, "one-shot HSE06": {"top": {"ionisation_energy": 7.36, "electron_affinity": 2.69}, "bottom": {"ionisation_energy": 7.36, "electron_affinity": 2.69}, "gap": 4.67}}, "the_crystal's_edges": {"r²SCAN+rVV10": {"top": {"ionisation_energy": 6.58, "electron_affinity": 3.1}, "bottom": {"ionisation_energy": 6.58, "electron_affinity": 3.1}, "gap": 3.48}, "one-shot HSE06": {"top": {"ionisation_energy": 7.36, "electron_affinity": 2.8}, "bottom": {"ionisation_energy": 7.36, "electron_affinity": 2.8}, "gap": 4.56}}, "change_in_the_crystal's_ionisation_energy_from_the_bare_film_as_the_faces'_mean": {"r²SCAN+rVV10": -1.77, "one-shot HSE06": -1.77, "methods_agree_on_the_sign": "yes"}}, "r²SCAN+rVV10_structure": {"about": "Coordinations are Hoppe's effective ones, with their weighted bond lengths. An anion's charge is Bader's, with its hydrogens'. A face's anions are those down to 1.2 Å under its outer layer of cations.", "space_group_within_0.05_A": "Pc", "its_cut_leaves_two_like_faces": true, "the_crystal": {"coordination": 5.7, "bond_A": 1.984, "bader_charge_e": 1.98, "anions": ["6 O on 4 cations at 2.00 Å, -1.32 e"]}, "layers_of_cations_from_the_top": {"coordination": [5.2, 5.6, 5.7, 5.7, 5.6, 5.2], "bond_A": [1.958, 1.98, 1.984, 1.984, 1.98, 1.958], "bader_charge_e": [1.96, 1.97, 1.98, 1.98, 1.97, 1.96]}, "spacings_between_them_A": [2.513, 2.493, 2.496, 2.493, 2.513], "their_changes_from_the_crystal's_percent": [0.7, -0.1, 0.0, -0.1, 0.7], "each_face's_anions_and_any_foreign_ones_inside": {"top": ["1 O on 3 cations at 1.93 Å, -1.28 e", "3 O on 4 cations at 2.02 Å, -1.31 e", "1 OH on 1 cation at 1.87 Å, -0.67 e", "2 OH on 2 cations at 1.95 Å, -0.66 e", "1 OH on 3 cations at 2.08 Å, -0.66 e"], "bottom": ["1 O on 3 cations at 1.93 Å, -1.28 e", "3 O on 4 cations at 2.02 Å, -1.31 e", "1 OH on 1 cation at 1.87 Å, -0.67 e", "2 OH on 2 cations at 1.95 Å, -0.66 e", "1 OH on 3 cations at 2.08 Å, -0.66 e"]}, "cell_A": [[5.326, 0.0, 0.0], [0.649, 7.27, 0.0], [0.0, 0.0, 31.5]], "fractional_positions": {"H": "0.7839 0.3981 0.7782; 0.4088 0.8388 0.7613; 0.2303 0.3989 0.7463; 0.9415 0.6494 0.7452; 0.4417 0.6494 0.2548; 0.7305 0.3990 0.2538; 0.9088 0.8388 0.2387; 0.2840 0.3987 0.2218", "O": "0.8920 0.4124 0.7543; 0.5086 0.7487 0.7447; 0.0075 0.7520 0.7295; 0.3361 0.4043 0.7209; 0.6225 0.1052 0.7207; 0.6526 0.5883 0.6765; 0.3390 0.9013 0.6725; 0.9984 0.2442 0.6688; 0.4958 0.2592 0.6463; 0.8387 0.9002 0.6441; 0.1478 0.5990 0.6434; 0.8485 0.4029 0.5952; 0.1451 0.0986 0.5947; 0.4988 0.7481 0.5881; 0.9994 0.7493 0.5710; 0.6487 0.0980 0.5637; 0.3471 0.4027 0.5623; 0.6520 0.5984 0.5159; 0.3477 0.9005 0.5154; 0.9984 0.2489 0.5087; 0.4984 0.2489 0.4914; 0.8477 0.9005 0.4846; 0.1519 0.5984 0.4842; 0.8471 0.4027 0.4377; 0.1486 0.0981 0.4363; 0.4993 0.7494 0.4291; 0.9987 0.7482 0.4120; 0.6450 0.0987 0.4053; 0.3483 0.4030 0.4048; 0.6478 0.5991 0.3567; 0.3386 0.9003 0.3559; 0.9956 0.2593 0.3538; 0.4983 0.2443 0.3313; 0.8390 0.9014 0.3276; 0.1527 0.5884 0.3236; 0.1224 0.1053 0.2793; 0.8362 0.4044 0.2791; 0.5077 0.7521 0.2706; 0.0087 0.7488 0.2554; 0.3921 0.4127 0.2458", "Ga": "0.7295 0.3478 0.7044; 0.7154 0.8614 0.7017; 0.2997 0.6551 0.6982; 0.3158 0.1501 0.6900; 0.7805 0.6435 0.6215; 0.7884 0.1438 0.6191; 0.2022 0.8525 0.6179; 0.2053 0.3639 0.6166; 0.7104 0.8541 0.5403; 0.7099 0.3552 0.5397; 0.2880 0.1429 0.5394; 0.2885 0.6463 0.5391; 0.7885 0.6464 0.4609; 0.7879 0.1429 0.4606; 0.2099 0.3552 0.4603; 0.2103 0.8541 0.4598; 0.7052 0.3640 0.3835; 0.7021 0.8526 0.3821; 0.2882 0.1439 0.3809; 0.2804 0.6436 0.3785; 0.8157 0.1502 0.3100; 0.7998 0.6552 0.3019; 0.2155 0.8616 0.2983; 0.2294 0.3480 0.2956"}}, "run_times": ["a crystal's r²SCAN+rVV10 relaxation in VASP, with steps from PET-MAD, 2 runs (10 atoms): 616 to 629 s each on 16 vCPUs (AMD EPYC).", "a search of the faces with the learned potential PET-MAD, 5 runs (60 to 72 atoms): 157 to 503 s each on 16 vCPUs (AMD EPYC, Intel Xeon).", "a film's r²SCAN+rVV10 relaxation in VASP, with steps from PET-MAD, 9 runs (60 atoms): 685 to 2,875 s each on 16 vCPUs (AMD EPYC, Intel Xeon).", "a film's r²SCAN+rVV10 relaxation in VASP, with steps from PET-MAD, 3 runs (72 atoms): 716 to 1,005 s each on 32 vCPUs (Intel Xeon).", "relaxations with the learned potential PET-MAD, 2 runs (60 to 72 atoms): 32 to 37 s each on 8 vCPUs (Intel Xeon).", "a film's single points in VASP, in r²SCAN+rVV10, r²SCAN, PBEsol and the LDA, with Bader's charges by critic2 (72 atoms): 1,453 s on 32 vCPUs (AMD EPYC).", "a film's one-shot HSE06 single point in VASP, after one in r²SCAN+rVV10, 2 runs (60 to 72 atoms): 1,652 to 1,702 s each on 32 vCPUs (AMD EPYC, Intel Xeon).", "a crystal's single points in VASP, in r²SCAN+rVV10, r²SCAN, PBEsol and the LDA, with Bader's charges by critic2 (10 atoms): 400 s on 8 vCPUs (AMD EPYC).", "a crystal's one-shot HSE06 single point in VASP, after one in r²SCAN+rVV10, 3 runs (10 atoms): 357 to 539 s each on 16 vCPUs (AMD EPYC, Intel Xeon).", "a crystal's single points in VASP, in r²SCAN+rVV10, r²SCAN, PBEsol and the LDA, with Bader's charges by critic2, 2 runs (10 atoms): 281 to 400 s each on 16 vCPUs (AMD EPYC, Intel Xeon).", "a film's single points in VASP, in r²SCAN+rVV10, r²SCAN, PBEsol and the LDA, with Bader's charges by critic2 (60 atoms): 1,973 s on 16 vCPUs (AMD EPYC).", "a molecule's r²SCAN+rVV10 relaxation in VASP, and its single points in the other functionals (3 atoms): 457 s on 16 vCPUs (AMD EPYC)."]}